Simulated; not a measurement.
{"material": "amorphous Hf₅₅Si₃₄Al₁₁ oxide", "nominal_atomic_percent": {"Al": 3.74, "Hf": 18.68, "O": 66.04, "Si": 11.54}, "how_its_cells_were_made": "The learned potential PET-MAD-S 1.6 cooled 6 melts of about 102 atoms (starting temperature 3900 to 4500 K) at 86 to 98 K/ps, with its pressure corrected to DFT's, to 45% of their starting temperature, and then to 300 K in a few ps. VASP, in r²SCAN+rVV10 without spin, then relaxed each glass's atoms and volume at 0 K. Springs kept the hot anions from pairing. So fast a quench leaves more disorder than a real glass has, and the composition may really crystallise or unmix.", "cells": 6, "density": {"method": "The volume that VASP's r²SCAN+rVV10 gave after the learned potential's quench.", "known_error": "It was 4% from the measured density (root mean square) in 45 oxide glasses and dense films.", "g_per_cm3": 6.25}, "thermal_conductivity": {"method": "Calculated by the harmonic theory of Allen and Feldman, in r²SCAN+rVV10 without spin, by our plane-wave PAW DFT code. That relaxed each cell's atoms again at its volume, to 0.003 eV/Å, and found its force constants by perturbation theory, at 500 eV and Γ. They were interpolated to 4×4×4 wavevectors, with the long-ranged forces of the Born charges. A mode's diffusivity sums its couplings to the others by the heat flux, and we gave that sum's delta function a Gaussian's standard deviation of 1.2 to 1.3 meV, which is four spacings of the lower half of the modes. The modes have Bose–Einstein statistics, and the structure is frozen at every temperature. Anharmonicity, the long free paths of sound waves, any electrons' heat and a film's interfaces are left out.", "known_error": "It usually reads low, and it failed its check on films. For about 55 bulk oxide glasses at room temperature, it gave a median 0.8 of the measured value, and 0.65 to 1.1 for eight in ten. About a quarter of those were measured as diffusivities, which we multiplied by our own heat capacities. For 19 oxide and nitride films the median was 0.8 too, but that range was 0.5 to 1.6, and it predicted the changes between one laboratory's films no better than assuming none. In–Zn and In–Ga–Zn oxides read 0.45 to 0.75, and no oxide of Hf or Zr could be checked. Other temperatures are nearly unchecked, and the cold values can be much lower still, as Si₃N₄'s was at 100 K.", "numerical_tests": "In tests on three to fourteen oxide cells each, other k-points, a higher cutoff or HSE06 moved the value at 300 K by under 2%. Twice the atoms moved Al₂O₃'s by 2%, and SiO₂'s by −1 ± 8%. VASP's force constants, with our own sum, agreed within 3% in two cells.", "cautions": ["Some of these results are doubtful; see the notes after them."], "at_300_k_w_per_m_k": 0.648, "its_standard_error_over_the_cells": 0.02, "by_cell_at_300_k_w_per_m_k": {"1": 0.646, "2": 0.61, "3": 0.712, "4": 0.605, "5": 0.674, "6": 0.643}, "thermal_diffusivity_at_300_k_mm2_per_s": 0.291, "by_temperature_w_per_m_k": {"100 K": 0.322, "150 K": 0.44, "200 K": 0.529, "250 K": 0.597, "300 K": 0.648, "400 K": 0.717, "500 K": 0.759, "600 K": 0.785}, "notes_on_the_results": {"cautions": ["In cell 4, some interpolated modes away from Γ are imaginary, and are left out."]}}, "minimum_thermal_conductivity": {"method": "Cahill and Pohl's formula, for comparison, with the speeds of sound from Voigt's averages of VASP's r²SCAN+rVV10 elastic constants. For those a learned potential proposed how the ions follow a strain.", "known_error": "For about 75 oxides and nitrides, the value at 300 K was a median 1.0 times the measured one, and 0.7 to 1.6 for eight in ten. Such cells' Young's moduli average about a fifth under the measured ones, so the speeds are probably a tenth low.", "longitudinal_and_transverse_speeds_km_per_s": [4.77, 2.63], "at_300_k_w_per_m_k": 0.92, "at_high_temperature_w_per_m_k": 1.0}, "thermodynamics": {"method": "Our harmonic sums over the same r²SCAN+rVV10 modes of our DFT code, at constant volume.", "known_error": "They weren't checked against measurements. They leave out anharmonicity, expansion, the glass transition and the configurational entropy.", "heat_capacity_j_per_g_k": {"100 K": 0.141, "150 K": 0.214, "200 K": 0.273, "250 K": 0.32, "300 K": 0.357, "400 K": 0.408, "500 K": 0.44, "600 K": 0.46}, "vibrational_entropy_at_300_k_j_per_k_and_mole_of_atoms": 17.6, "zero_point_energy_mev_per_atom": 82.3}, "vibrations": {"method": "Our sums over the same harmonic r²SCAN+rVV10 modes and Allen–Feldman diffusivities of our DFT code, with the cells pooled. A participation ratio is 1 where all atoms share a mode's energy equally.", "known_error": "They weren't checked against measurements. In four cells of various glasses, VASP's wavenumbers agreed within about 5 cm⁻¹ (root mean square). So small a cell describes the lowest band poorly, and overstates a localised mode's participation ratio.", "columns": ["per cent of the modes", "their mean diffusivity in mm²/s", "per cent of the conductivity at 300 K", "their mean participation ratio at Γ", "per cent of the infrared intensity at Γ, by the Born charges of every cell"], "by_wavenumber_per_cm": {"0 to 100": [8.5, 0.526, 22.2, 0.2, 0.6], "100 to 200": [15.6, 0.33, 24.6, 0.29, 3.3], "200 to 300": [14.2, 0.26, 16.4, 0.38, 8.2], "300 to 400": [12.7, 0.238, 12.0, 0.34, 10.5], "400 to 500": [11.9, 0.229, 9.4, 0.33, 14.0], "500 to 600": [10.4, 0.236, 7.1, 0.3, 13.5], "600 to 700": [6.6, 0.228, 3.6, 0.24, 9.2], "700 to 800": [5.3, 0.194, 2.0, 0.17, 8.9], "800 to 900": [4.8, 0.135, 0.9, 0.11, 9.5], "900 to 1000": [5.4, 0.176, 1.1, 0.13, 11.0], "1000 to 1100": [3.7, 0.188, 0.6, 0.09, 8.6], "1100 to 1200": [0.9, 0.126, 0.1, 0.04, 2.7]}}, "dielectric_response": {"method": "Perturbation theory in r²SCAN+rVV10 by our DFT code, on a shifted 2×2×2 mesh, with the ions' part from the harmonic modes at Γ. One soft mode can dominate that part in a cell, so these are medians over every cell.", "known_error": "These weren't themselves checked against measurements. In 356 oxide cells both constants were a median 2% above those of a method in VASP, whose static constant erred by about 25% against measured oxides. That one was 1.6 to 1.8 times too high for five of nine films with much La or Zr, and only 0.4 to 0.6 of the four highest measured constants, those of Nb₂O₅, SrTa₂O₆, LaLuO₃ and a bismuth borate.", "electronic_dielectric_constant": 3.37, "static_dielectric_constant": 11.5, "mean_born_charges_e": {"Al": 2.91, "Hf": 4.71, "O": -2.1, "Si": 3.45}}, "run_times": ["r²SCAN+rVV10 relaxation, perturbation theory with a field and Allen–Feldman sums in our DFT code, 6 runs (100 to 103 atoms): 614 to 752 s each on 16 vCPUs (AMD EPYC)."]}